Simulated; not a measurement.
{"formula": "Bi2O3", "space_group": "P2_1/c", "property": "point defect", "of": {"defect": "O vacancy", "site": ["O", "4e", 0.2771, 0.1964, 0.2086]}, "method": {"name": "DD-RSH-CAM supercell at one k-point, with the atoms held where r²SCAN left them after a search in PBEsol, and corrected for its size", "program": "VASP 6.6.1, with our DFT code for the band gap and the permittivities, and pydefect 0.10.1 for the correction", "known_error": "Seven anion vacancies' levels were 0.2 eV from measured ones on average."}, "notes": ["VASP then ran DD-RSH-CAM on seven of the defect's structures and on the perfect cell, with the atoms held. Those are the states that were stable in r²SCAN or might become so, and the hybrid hasn't tested any other charge. The valence-band top is the perfect cell's highest level, moved by r²SCAN's step from its k-point to the true top, and the gap of 3.9 eV is DD-RSH-CAM's by our DFT code. These values leave out spin–orbit coupling, which narrows the ground state's gap by 0.28 eV. DD-RSH-CAM's share of exact exchange falls from 100% at short range to 17% at long range, which is the inverse of the crystal's electronic permittivity, and is half way between at 0.4 Å.", "The study in r²SCAN has these doubts. A charge more negative than −2 would be unusual for this defect, and isn't counted. Its last electrons may be trapped on the host's atoms beside it. Whether a charge more negative than −2 is stable isn't known, since that turns on an energy that this method can't give. The hybrid ran only on its structures, so a level beside a charge of −4 isn't settled here either.", "Only the nearest neighbours are listed, so longer bonds may be left out.", "In our tests on nine oxides of Zn, Cd or main-group metals, DD-RSH-CAM's gap was always wider than the measured one, by 0.7 eV on average. So this gap may be too wide, and levels may lie nearer one edge or both than is given.", "The remaining notes are on the crystal's structure and ground state.", "With spin–orbit coupling a gap in r²SCAN is usually too narrow, so it needn't be nearer the real one than the gap without."], "caution": "Some of these results are doubtful; see the notes after them.", "values": {"host_band_gap_eV": 3.89, "stable_charges": [2, 0, -2], "further_charges_may_be_stable": true, "transition_levels": [{"charges": "+2/0", "above_valence_band_eV": 2.61, "below_conduction_band_eV": 1.28}, {"charges": "0/-2", "above_valence_band_eV": 3.13, "below_conduction_band_eV": 0.76}]}, "structure": {"cell": {"a": 5.869, "b": 8.224, "c": 7.514, "beta": 112.92}, "sites": [["Bi", "4e", 0.0239, 0.1822, 0.3624], ["Bi", "4e", 0.4588, 0.5418, 0.723], ["O", "4e", 0.2321, 0.5287, 0.991], ["O", "4e", 0.265, 0.5478, 0.373], ["O", "4e", 0.2771, 0.1964, 0.2086]], "relaxed_in": "r²SCAN", "starting_structure": "a measured one from the Crystallography Open Database"}, "ground_state": {"method": "r²SCAN", "program": "our DFT code", "energy_above_hull_meV_per_atom": 0, "magnetic_order": "none"}, "notes_on_the_results": {"notes": ["Charges from +2 to −4 were calculated, in a supercell of 60 atoms whose images lie 10.1 Å apart. There, at one mean-value k-point, away from Γ, VASP relaxed 21 defect structures with PBEsol, and then, with r²SCAN, the best at each charge that the defect held. A relaxation stops, often at its first step in the second functional, once it is predicted to gain under 4 meV more in the first or 8 meV in the second, and that gain is counted. One that runs out of steps may have up to 50 meV left. The size correction (after Kumagai and Oba) uses a static permittivity of 22 to 42 by axis. Of three sites it is on the one that is lowest at a charge of +2, by 0.05 and 0.30 eV in PBEsol. Its other charges were started only there, and on another site its levels may differ.", "As the Fermi level rises through the gap, the defect's charge seems to go from +2 to 0, then −2, then −4. (+2/0) lies 2.61 eV above the valence-band top and 1.28 eV below the conduction-band bottom. It takes more than one electron at once, but there the charge +1 lies 0.10 eV higher, so near that a negative U isn't shown. (0/−2) lies 3.13 eV above the valence-band top and 0.76 eV below the conduction-band bottom. It takes more than one electron at once (negative U), and there the charge −1 lies 0.20 eV higher. (−2/−4) isn't settled, and came out 3.23 eV above the valence-band top and 0.66 eV below the conduction-band bottom. It takes more than one electron at once (negative U), and there the charge −3 lies 0.16 eV higher.", "Counting from the valence-band top, the study from r²SCAN's energies, in HSE06's gap of 3.4 eV, has (+2/0) at 2.12 eV; (0/−2) at 2.71 eV; (−2/−4) at 2.89 eV. That puts (+2/0) 1.25 eV, (0/−2) 0.66 eV and (−2/−4) 0.48 eV below HSE06's conduction-band bottom. Not all of that study's levels are settled.", "At a charge of +2, its 4 nearest Bi (at first 2.21 to 2.64 Å away) move about 0.15 Å outwards. At a charge of 0, its 4 nearest Bi (at first 2.21 to 2.64 Å away) move by up to 0.1 Å outwards and 0.2 Å inwards. At a charge of −2, its 4 nearest Bi (at first 2.21 to 2.64 Å away) move by up to 0.1 Å outwards and 0.6 Å inwards. At a charge of −4, one Bi atom nearby moves 1.1 Å towards the site, and then has 3 O at 2.66 to 3.10 Å and 2 Bi at 2.92 to 3.11 Å.", "At a charge of −3, DD-RSH-CAM leaves a force of 0.9 eV/Å, net of any in the perfect cell, on an atom of a localised state that misses being stable by 0.16 eV, so that state might gain up to some tenths of an eV by relaxing.", "The remaining notes are on the crystal's structure and ground state.", "Without spin–orbit coupling, a wide gap in r²SCAN of an oxide of Bi is typically within about 10% of the measured edge of absorption."]}, "run_times": {"this_property": ["Our DFT code, r²SCAN DFPT permittivity and Born charges with their ground state (20 atoms, 48 k-points, 48-point k-mesh for the density and further k-points of its own for the field's response): 25 s on 16 vCPUs (AMD EPYC).", "Our DFT code, RPA@r²SCAN dielectric matrix at one q-point with its ground state (20 atoms, 2 k-points, 1,393 empty bands, 150 eV screening cutoff): 38 s on 16 vCPUs (AMD EPYC).", "Our DFT code, DD-RSH-CAM single point (20 atoms, 36 k-points): 1.9 min on 16 vCPUs (AMD EPYC).", "Our DFT code, DD-RSH-CAM's screened stand-in single point with band energies (20 atoms, 36 k-points, bands at 4 k-points): 2.7 min on 16 vCPUs (AMD EPYC).", "Our DFT code, r²SCAN single point (20 atoms, 36 k-points): 8 s on 4 vCPUs (Intel Xeon).", "Our DFT code, HSE06 single point with band energies (20 atoms, 36 k-points, bands at 4 k-points): 87 s on 16 vCPUs (AMD EPYC).", "Our DFT code, r²SCAN single point with band energies (20 atoms, 60 k-points, bands at 4 k-points): 14 s on 4 vCPUs (Intel Xeon).", "Our DFT code, r²SCAN DFPT Γ-point phonons, permittivity and Born charges with their ground state (20 atoms, 48 k-points, 48-point k-mesh for the density and further k-points of its own for the field's response): 55 s on 16 vCPUs (AMD EPYC).", "pydefect, finite-size charge corrections, 30 runs: 2 to 3 s each on 4 vCPUs (AMD EPYC), summing to 71 s.", "Its runs, timed or not, include those on the perfect crystal, and the semilocal search for the defect's structures."]}}